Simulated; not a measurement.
{"formula": "IrO2", "space_group": "P4_2/mnm", "property": "dilute substitutional solute", "of": {"solute": "Co"}, "method": {"name": "r²SCAN supercell, relaxed in a fixed cell and corrected for its strain", "program": "dft", "known_error": "In pure non-magnetic metals, plain r²SCAN missed 22 measured heats of solution by 0.13 eV on average and up to 0.5, 32 changes of volume by 0.6 Å³ and up to 3.8, with transition metals' the worst, and 18 bindings with a vacancy by 0.07 eV and up to 0.2, and all three heats at saturation were 0.3 to 0.7 eV too high; no compound was checked."}, "notes": ["One atom of Co took the place of one of Ir or O in a supercell of 72 atoms that repeats every 9.5 Å, and the atoms were relaxed in the fixed cell. Each of two unlike sites was calculated.", "No site between the atoms was calculated. Each relaxation kept its starting symmetry, so a lower form with less would have been missed. Zero-point motion and the entropy of vibrations are left out.", "The values leave out spin–orbit coupling."], "values": {"replaces": "Ir", "heat_of_solution_from_its_element_eV": -1.31, "chemical_potential_of_the_replaced_atom_for_that_heat_from_its_element_eV": -0.65, "heat_of_solution_at_saturation_eV": 0.4, "change_of_volume_Å3_per_solute_atom": -6.0}, "structure": {"cell": {"a": 4.487, "c": 3.162}, "sites": [["Ir", "2a", 0, 0, 0], ["O", "4f", 0.3087, 0.3087, 0]], "relaxed_in": "r²SCAN", "starting_structure": "a measured one from the Crystallography Open Database"}, "ground_state": {"method": "r²SCAN", "program": "dft", "energy_above_hull_meV_per_atom": 0, "magnetic_order": "none"}, "notes_on_the_results": {"notes": ["Its heat of solution on Ir is −1.31 eV, counted from ferromagnetic fcc Co (space group Fm-3m, lower in r²SCAN than its usual form), so dissolving it gives off heat. That is for the growth of the host that favours the solute most, with a chemical potential, counted from the element at 0 K, of −0.65 eV for Ir, in equilibrium with O₂ gas at 1000 K and 1 bar. It would be 3.21 eV on O, in the growth that favours each. At saturation the heat on Ir is 0.40 eV, with chemical potentials, counted from the elements at 0 K, of −1.72 eV for Co and −0.65 eV for Ir, in equilibrium with O₂ gas at 1000 K and 1 bar and solid Co₃O₄ from the Materials Project. The higher that is, the less dissolves. r²SCAN puts the magnetic metal Co too low in energy beside many of its compounds, so a heat that is counted from it may be some tenths of an eV too high, above all where the solute loses its moment.", "Relaxing moves the nearest atoms: 6 O by 0.05 Å inwards on average. By the cell's stress and the host's bulk modulus, each atom of Co would shrink the crystal by 6.0 Å³, or 56% of a mean atom's volume. For the fixed cell's strain, 0.03 eV has been taken off its energy there. The Co has next to no moment."]}, "run_times": {"this_property": ["Choice of a supercell: 2 s on 16 vCPUs (AMD EPYC).", "r²SCAN single point, 6 runs: from 12 s (6 atoms, 2,160 k-points) to 2.6 min (72 atoms, 3×3×3 k-mesh, spin-polarised) on 16 vCPUs (AMD EPYC), summing to 7.3 min.", "r²SCAN single point (72 atoms, 180 k-points, spin-polarised): 7.5 min on 32 vCPUs (AMD EPYC).", "r²SCAN relaxation in a fixed cell, 5 runs (72 atoms, 3×3×3 k-mesh): from 36 s (5 steps) to 5.4 min (spin-polarised, 7 steps) on 16 vCPUs (AMD EPYC), summing to 11 min.", "Together these used 8.9 vCPU-hours.", "Its runs, timed or not, include those on the perfect crystal, but not any shared ones behind its elements' energies and its competing phases."]}}